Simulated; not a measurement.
{"formula": "SrCuNi2F8", "space_group": "Cmmm", "property": "refractive index and optical absorption", "method": {"name": "r²SCAN+U by independent particles, moved to HSE06's gap, without excitons, local fields, phonons or spin–orbit coupling", "program": "dft", "known_error": "We have no test on magnets, and in our tests on 54 other crystals with direct gaps over 1.2 eV, it missed the refractive index measured below the gap by 3% on average."}, "notes": ["The onsets share the error of HSE06's gap. In our tests on 44 magnetic insulators of 3d metals, HSE06 missed the measured gap, mostly an edge of absorption, by 0.7 eV on average, and was usually too wide.", "The remaining notes are on the crystal's structure and ground state.", "r²SCAN+U can choose the wrong magnetic order, or give one to a crystal that really has none."], "caution": "Some of these results are doubtful; see the notes after them.", "values": {"refractive_index_at_long_wavelengths": 1.48, "electronic_permittivity": 2.19, "refractive_index_at_589_nm": 1.49, "refractive_index_at_589_nm_by_polarisation": {"along a": 1.51, "along b": 1.45, "along c": 1.51}, "birefringence_at_long_wavelengths": 0.056, "birefringence_at_589_nm": 0.06, "abbe_number": 75, "onset_of_direct_absorption_at_1_per_μm_eV": 5.94, "onset_above_band_gap_eV": 1.41, "onset_of_direct_absorption_at_10_per_μm_eV": 6.25, "direct_absorption_at_589_nm_per_μm": 0, "efficiency_of_an_ideal_solar_cell_0.5_μm_thick_by_direct_absorption_percent": 0.0}, "structure": {"cell": {"a": 6.753, "b": 7.203, "c": 6.486}, "sites": [["Sr", "2a", 0, 0, 0], ["Cu", "2d", 0, 0, 0.5], ["Ni", "4l", 0, 0.5, 0.2667], ["F", "4i", 0, 0.3326, 0], ["F", "4j", 0, 0.3169, 0.5], ["F", "8o", 0.2044, 0, 0.2913]], "relaxed_in": "r²SCAN+U (U = 2.4 eV on Ni)", "starting_structure": "a calculated one from the Alexandria database"}, "ground_state": {"method": "r²SCAN+U", "program": "dft", "energy_above_hull_meV_per_atom": 98, "magnetic_order": "antiferromagnetic"}, "notes_on_the_results": {"notes": ["Every transition is moved up by 3.22 eV, which makes the least direct gap 4.54 eV, as in HSE06. That is also its band gap.", "The transition across r²SCAN+U's least direct gap is forbidden or nearly so: its Kane energy 2|p|²/m is under 0.01 eV. No transition at that point up to 3.0 eV higher has a mean Kane energy of 1 eV.", "Direct absorption that is under 1 per μm, but can still matter in a thick piece, begins at the least direct gap of 4.54 eV.", "Some polarisation reaches 1 per μm at 5.32 eV, but from 5.44 to 5.91 eV none does, and only at 7.16 eV do they all. By axis, it is first reached at 6.00 eV along a, 7.09 eV along b and 5.32 eV along c. In between, the strongest absorption falls back to 0.01 per μm, at 5.48 eV.", "Up to 12 eV, the mean ε₂, smoothed by 0.1 eV, has 6 peaks, of which the lowest in energy and the most prominent are 0.92 at 6.4 eV, 0.64 at 7.3 eV, 0.52 at 8.1 eV and 0.54 at 9.1 eV.", "The shift exceeds the gap that it corrects, so the strength of the absorption near the edge is uncertain. Where that absorption is strong, the index is uncertain too, even at long wavelengths. In a magnet one shift for all transitions is crude, and those within an ion's own shell, which colour many such crystals, are missing.", "A weaker band lies below the main absorption, and the onset at 1 per μm may be either's.", "The remaining notes are on the crystal's structure and ground state.", "The crystal has moments on Cu, which has no U, and in our tests on such compounds the gap in r²SCAN+U was typically a third of HSE06's."]}, "run_times": {"this_property": ["HSE06 single point with band energies (24 atoms, 3×3×3 k-mesh, bands at 6 k-points, spin-polarised): 2.6 min on 16 vCPUs (Intel Xeon).", "r²SCAN+U single point with independent-particle optics (24 atoms, 128 k-points, 221 bands, k·p interpolation between the k-points, spin-polarised): 1.7 min on 16 vCPUs (AMD EPYC).", "r²SCAN+U single point with independent-particle optics (24 atoms, 128 k-points, 1 k-point for the optics, 61 empty bands, spin-polarised): 54 s on 16 vCPUs (AMD EPYC).", "Together these used 83 vCPU-minutes."]}}